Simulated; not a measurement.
{"material": "amorphous TaYO₄ on GaN", "family": "amorphous insulators on GaN and silicon carbide", "design": {"channel": "GaN", "host": "Y", "guest": "Ta", "share": 0.5, "nitrogen": 0}, "what": "one periodic stack of amorphous TaYO₄ and GaN(0001), with two interfaces", "formula": "Ga120Ta17Y17H18N120O77", "method": "Quenched from the melt with the learned potential PET-MAD, and partly relaxed in r²SCAN with the channel's inner planes held. The barriers use this stack's line-up, HSE06 edges for the channel, and dielectric-dependent PBE0 edges for the vibrating glass. The channel is two mirrored halves, whose backs are capped with hydrogen and face each other across a gap.", "check_against_measurements": {"summary": "Barriers for holes were compared with 18 photoemission values from three groups, mostly of simple oxides on GaN. A change of insulator within one group's values was 0.63 eV off, against 1.03 eV for predicting no change, but among the metal oxides alone it was hardly better than predicting no change. Barriers for electrons failed the same check (1.6 eV off, no better than no change), and oxynitrides, the interface's own dipole and the other properties are unchecked.", "properties": {"barrier for holes": {"bar": "missed, with an error in a change of 0.63 eV, where 0.5 was allowed and predicting no change gives 1.03", "least_change_taken_as_resolved": "0.65 eV"}}, "failed": {"barrier for electrons": "an error in a change of 1.63 eV, against a bar of 0.50 and 1.60 for predicting no change"}}, "known_limit": "Against 12 measured cases on GaN and SiC, ten of this method's conduction edges were within about 0.8 eV, as often high as low. MgO's was about 3 eV too low, and that of an oxide of Al and Ti 1.5 eV too high. So a change in the barrier for electrons between insulators was no better than predicting none.", "caveats": ["By our own rule, a cell is partly crystallised if its cations' strongest Bragg peak is over half a perfect crystal's. Glassy ones have 0.15 to 0.4 of it, and some lie between.", "The hybrid's gaps of these glasses can miss those of real films by about 2 eV either way. Silica's is 9.9 eV against a measured 8.9 (Afanas'ev and Stesmans, 2000), and MgO's barriers on GaN are 2.3 eV for holes and 0.1 for electrons, against a measured 1.2 and 2.8 (Supardan and colleagues, 2019)."], "against_photoemission": "This very pair wasn't compared. In the check's Ta₂O₅ on GaN, the insulator's conduction edge over the channel's valence edge is 0.78 eV above one group's measured value, and the barrier for holes is 0.44 eV above one group's measured value. This design may miss by another amount.", "quench_ps": 13.8, "partly_crystallised": false, "strongest_bragg_peak_of_the_cations": 0.227, "barriers_ev": {"electrons": 2.096, "holes": 0.681}, "r2scan_gap_at_one_k_point_ev": 1.296, "largest_force_left_ev_angstrom": 0.17, "structure_from_learned_potential": {"lattice_angstrom": [[9.567, 5.524, 0.0], [-9.567, 5.524, 0.0], [0.0, 0.0, 45.871]], "sites_fractional": [["Ga", 0.9936, 0.5003, 0.6122], ["Ga", 0.1664, 0.8392, 0.6105], ["Ga", 0.9986, 0.0052, 0.6118], ["Ga", 0.1601, 0.3396, 0.6129], ["Ga", 0.33, 0.6666, 0.6129], ["Ga", 0.3316, 0.1699, 0.6112], ["Ga", 0.4927, 0.4986, 0.6089], ["Ga", 0.6616, 0.8291, 0.6129], ["Ga", 0.4995, 0.0023, 0.6128], ["Ga", 0.6642, 0.3344, 0.6099], ["Ga", 0.8347, 0.6732, 0.6129], ["Ga", 0.8298, 0.1649, 0.6137], ["N", 0.1627, 0.6682, 0.5989], ["N", 0.3349, 0.0047, 0.5976], ["N", 0.1657, 0.1723, 0.5987], ["N", 0.325, 0.5012, 0.5965], ["N", 0.4975, 0.8352, 0.5985], ["N", 0.4968, 0.3331, 0.5966], ["N", 0.6658, 0.6661, 0.5978], ["N", 0.8288, 0.9987, 0.5989], ["N", 0.6659, 0.1667, 0.5982], ["N", 0.8297, 0.5047, 0.5979], ["N", 0.9986, 0.8381, 0.5974], ["N", 0.9918, 0.3327, 0.5977], ["Ga", 0.1664, 0.6663, 0.5556], ["Ga", 0.3343, 0.0009, 0.555], ["Ga", 0.1667, 0.1679, 0.5555], ["Ga", 0.3312, 0.5, 0.5548], ["Ga", 0.4997, 0.8335, 0.5557], ["Ga", 0.4995, 0.3331, 0.5545], ["Ga", 0.6674, 0.6671, 0.5552], ["Ga", 0.8325, 0.9999, 0.5558], ["Ga", 0.667, 0.1661, 0.5554], ["Ga", 0.8333, 0.5012, 0.5553], ["Ga", 0.9995, 0.8338, 0.555], ["Ga", 0.9988, 0.3329, 0.5555], ["N", 0.0, 0.5, 0.5411], ["N", 0.1667, 0.8333, 0.5411], ["N", 0.0, 0.0, 0.5411], ["N", 0.1667, 0.3333, 0.5411], ["N", 0.3333, 0.6667, 0.5411], ["N", 0.3333, 0.1667, 0.5411], ["N", 0.5, 0.5, 0.5411], ["N", 0.6667, 0.8333, 0.5411], ["N", 0.5, 0.0, 0.5411], ["N", 0.6667, 0.3333, 0.5411], ["N", 0.8333, 0.6667, 0.5411], ["N", 0.8333, 0.1667, 0.5411], ["Ga", 0.0, 0.5, 0.4984], ["Ga", 0.1667, 0.8333, 0.4984], ["Ga", 0.0, 0.0, 0.4984], ["Ga", 0.1667, 0.3333, 0.4984], ["Ga", 0.3333, 0.6667, 0.4984], ["Ga", 0.3333, 0.1667, 0.4984], ["Ga", 0.5, 0.5, 0.4984], ["Ga", 0.6667, 0.8333, 0.4984], ["Ga", 0.5, 0.0, 0.4984], ["Ga", 0.6667, 0.3333, 0.4984], ["Ga", 0.8333, 0.6667, 0.4984], ["Ga", 0.8333, 0.1667, 0.4984], ["N", 0.1667, 0.6667, 0.4845], ["N", 0.3333, 1.0, 0.4845], ["N", 0.1667, 0.1667, 0.4845], ["N", 0.3333, 0.5, 0.4845], ["N", 0.5, 0.8333, 0.4845], ["N", 0.5, 0.3333, 0.4845], ["N", 0.6667, 0.6667, 0.4845], ["N", 0.8333, 1.0, 0.4845], ["N", 0.6667, 0.1667, 0.4845], ["N", 0.8333, 0.5, 0.4845], ["N", 0.0, 0.8333, 0.4845], ["N", 1.0, 0.3333, 0.4845], ["Ga", 0.1667, 0.6667, 0.4418], ["Ga", 0.3333, 1.0, 0.4418], ["Ga", 0.1667, 0.1667, 0.4418], ["Ga", 0.3333, 0.5, 0.4418], ["Ga", 0.5, 0.8333, 0.4418], ["Ga", 0.5, 0.3333, 0.4418], ["Ga", 0.6667, 0.6667, 0.4418], ["Ga", 0.8333, 1.0, 0.4418], ["Ga", 0.6667, 0.1667, 0.4418], ["Ga", 0.8333, 0.5, 0.4418], ["Ga", 0.0, 0.8333, 0.4418], ["Ga", 1.0, 0.3333, 0.4418], ["N", 0.0, 0.5, 0.4278], ["N", 0.1667, 0.8333, 0.4278], ["N", 0.0, 0.0, 0.4278], ["N", 0.1667, 0.3333, 0.4278], ["N", 0.3333, 0.6667, 0.4278], ["N", 0.3333, 0.1667, 0.4278], ["N", 0.5, 0.5, 0.4278], ["N", 0.6667, 0.8333, 0.4278], ["N", 0.5, 0.0, 0.4278], ["N", 0.6667, 0.3333, 0.4278], ["N", 0.8333, 0.6667, 0.4278], ["N", 0.8333, 0.1667, 0.4278], ["Ga", 0.0, 0.5, 0.3852], ["Ga", 0.1667, 0.8333, 0.3852], ["Ga", 0.0, 0.0, 0.3852], ["Ga", 0.1667, 0.3333, 0.3852], ["Ga", 0.3333, 0.6667, 0.3852], ["Ga", 0.3333, 0.1667, 0.3852], ["Ga", 0.5, 0.5, 0.3852], ["Ga", 0.6667, 0.8333, 0.3852], ["Ga", 0.5, 0.0, 0.3852], ["Ga", 0.6667, 0.3333, 0.3852], ["Ga", 0.8333, 0.6667, 0.3852], ["Ga", 0.8333, 0.1667, 0.3852], ["N", 0.1667, 0.6667, 0.3712], ["N", 0.3333, 1.0, 0.3712], ["N", 0.1667, 0.1667, 0.3712], ["N", 0.3333, 0.5, 0.3712], ["N", 0.5, 0.8333, 0.3712], ["N", 0.5, 0.3333, 0.3712], ["N", 0.6667, 0.6667, 0.3712], ["N", 0.8333, 1.0, 0.3712], ["N", 0.6667, 0.1667, 0.3712], ["N", 0.8333, 0.5, 0.3712], ["N", 0.0, 0.8333, 0.3712], ["N", 1.0, 0.3333, 0.3712], ["H", 0.3333, 1.0, 0.349], ["H", 0.1667, 0.1667, 0.349], ["H", 0.3333, 0.5, 0.349], ["H", 0.5, 0.8333, 0.349], ["H", 0.6667, 0.6667, 0.349], ["H", 0.6667, 0.1667, 0.349], ["H", 0.8333, 0.5, 0.349], ["H", 0.0, 0.8333, 0.349], ["H", 1.0, 0.3333, 0.349], ["Ga", 0.0058, 0.5013, 1.0], ["Ga", 0.1743, 0.8314, 0.007], ["Ga", 0.0044, 0.0023, 0.0071], ["Ga", 0.1775, 0.3341, 0.9967], ["Ga", 0.341, 0.6669, 0.9999], ["Ga", 0.3428, 0.1659, 0.9981], ["Ga", 0.5061, 0.4983, 0.0014], ["Ga", 0.6704, 0.8301, 0.0015], ["Ga", 0.5103, 0.999, 0.0001], ["Ga", 0.6737, 0.3336, 0.0005], ["Ga", 0.837, 0.6622, 0.0017], ["Ga", 0.8406, 0.1686, 0.9974], ["N", 0.1711, 0.6649, 0.0151], ["N", 0.3406, 0.9992, 0.0137], ["N", 0.1754, 0.166, 0.0131], ["N", 0.338, 0.4979, 0.0139], ["N", 0.5071, 0.8339, 0.0149], ["N", 0.5043, 0.3295, 0.0142], ["N", 0.6731, 0.6659, 0.0154], ["N", 0.8372, 0.0005, 0.0145], ["N", 0.6751, 0.1673, 0.0138], ["N", 0.8397, 0.4996, 0.0154], ["N", 0.006, 0.8339, 0.0137], ["N", 0.0093, 0.3343, 0.0122], ["Ga", 0.167, 0.6642, 0.0576], ["Ga", 0.3364, 0.0022, 0.0571], ["Ga", 0.1702, 0.1696, 0.0567], ["Ga", 0.3336, 0.4995, 0.0562], ["Ga", 0.5004, 0.8333, 0.0568], ["Ga", 0.5011, 0.3331, 0.0565], ["Ga", 0.6667, 0.6663, 0.0572], ["Ga", 0.8318, 0.0006, 0.0573], ["Ga", 0.6684, 0.1672, 0.0562], ["Ga", 0.8339, 0.4991, 0.0571], ["Ga", 0.9993, 0.832, 0.0582], ["Ga", 0.0013, 0.333, 0.0554], ["N", 0.0, 0.5, 0.0706], ["N", 0.1667, 0.8333, 0.0706], ["N", 0.0, 0.0, 0.0706], ["N", 0.1667, 0.3333, 0.0706], ["N", 0.3333, 0.6667, 0.0706], ["N", 0.3333, 0.1667, 0.0706], ["N", 0.5, 0.5, 0.0706], ["N", 0.6667, 0.8333, 0.0706], ["N", 0.5, 0.0, 0.0706], ["N", 0.6667, 0.3333, 0.0706], ["N", 0.8333, 0.6667, 0.0706], ["N", 0.8333, 0.1667, 0.0706], ["Ga", 0.0, 0.5, 0.1132], ["Ga", 0.1667, 0.8333, 0.1132], ["Ga", 0.0, 0.0, 0.1132], ["Ga", 0.1667, 0.3333, 0.1132], ["Ga", 0.3333, 0.6667, 0.1132], ["Ga", 0.3333, 0.1667, 0.1132], ["Ga", 0.5, 0.5, 0.1132], ["Ga", 0.6667, 0.8333, 0.1132], ["Ga", 0.5, 0.0, 0.1132], ["Ga", 0.6667, 0.3333, 0.1132], ["Ga", 0.8333, 0.6667, 0.1132], ["Ga", 0.8333, 0.1667, 0.1132], ["N", 0.1667, 0.6667, 0.1272], ["N", 0.3333, 1.0, 0.1272], ["N", 0.1667, 0.1667, 0.1272], ["N", 0.3333, 0.5, 0.1272], ["N", 0.5, 0.8333, 0.1272], ["N", 0.5, 0.3333, 0.1272], ["N", 0.6667, 0.6667, 0.1272], ["N", 0.8333, 1.0, 0.1272], ["N", 0.6667, 0.1667, 0.1272], ["N", 0.8333, 0.5, 0.1272], ["N", 0.0, 0.8333, 0.1272], ["N", 1.0, 0.3333, 0.1272], ["Ga", 0.1667, 0.6667, 0.1699], ["Ga", 0.3333, 1.0, 0.1699], ["Ga", 0.1667, 0.1667, 0.1699], ["Ga", 0.3333, 0.5, 0.1699], ["Ga", 0.5, 0.8333, 0.1699], ["Ga", 0.5, 0.3333, 0.1699], ["Ga", 0.6667, 0.6667, 0.1699], ["Ga", 0.8333, 1.0, 0.1699], ["Ga", 0.6667, 0.1667, 0.1699], ["Ga", 0.8333, 0.5, 0.1699], ["Ga", 0.0, 0.8333, 0.1699], ["Ga", 1.0, 0.3333, 0.1699], ["N", 0.0, 0.5, 0.1838], ["N", 0.1667, 0.8333, 0.1838], ["N", 0.0, 0.0, 0.1838], ["N", 0.1667, 0.3333, 0.1838], ["N", 0.3333, 0.6667, 0.1838], ["N", 0.3333, 0.1667, 0.1838], ["N", 0.5, 0.5, 0.1838], ["N", 0.6667, 0.8333, 0.1838], ["N", 0.5, 0.0, 0.1838], ["N", 0.6667, 0.3333, 0.1838], ["N", 0.8333, 0.6667, 0.1838], ["N", 0.8333, 0.1667, 0.1838], ["Ga", 0.0, 0.5, 0.2265], ["Ga", 0.1667, 0.8333, 0.2265], ["Ga", 0.0, 0.0, 0.2265], ["Ga", 0.1667, 0.3333, 0.2265], ["Ga", 0.3333, 0.6667, 0.2265], ["Ga", 0.3333, 0.1667, 0.2265], ["Ga", 0.5, 0.5, 0.2265], ["Ga", 0.6667, 0.8333, 0.2265], ["Ga", 0.5, 0.0, 0.2265], ["Ga", 0.6667, 0.3333, 0.2265], ["Ga", 0.8333, 0.6667, 0.2265], ["Ga", 0.8333, 0.1667, 0.2265], ["N", 0.1667, 0.6667, 0.2404], ["N", 0.3333, 1.0, 0.2404], ["N", 0.1667, 0.1667, 0.2404], ["N", 0.3333, 0.5, 0.2404], ["N", 0.5, 0.8333, 0.2404], ["N", 0.5, 0.3333, 0.2404], ["N", 0.6667, 0.6667, 0.2404], ["N", 0.8333, 1.0, 0.2404], ["N", 0.6667, 0.1667, 0.2404], ["N", 0.8333, 0.5, 0.2404], ["N", 0.0, 0.8333, 0.2404], ["N", 1.0, 0.3333, 0.2404], ["H", 0.3333, 1.0, 0.2627], ["H", 0.1667, 0.1667, 0.2627], ["H", 0.3333, 0.5, 0.2627], ["H", 0.5, 0.8333, 0.2627], ["H", 0.6667, 0.6667, 0.2627], ["H", 0.6667, 0.1667, 0.2627], ["H", 0.8333, 0.5, 0.2627], ["H", 0.0, 0.8333, 0.2627], ["H", 1.0, 0.3333, 0.2627], ["O", 0.3365, 0.4827, 0.7013], ["O", 0.7401, 0.0999, 0.791], ["Ta", 0.5232, 0.148, 0.8663], ["Ta", 0.8471, 0.7714, 0.7446], ["O", 0.075, 0.8383, 0.8331], ["Ta", 0.0277, 0.0677, 0.8795], ["O", 0.3242, 0.0062, 0.8645], ["O", 0.0871, 0.7547, 0.6968], ["O", 0.0398, 0.8031, 0.7541], ["O", 0.5121, 0.6047, 0.9169], ["O", 0.4424, 0.0286, 0.7706], ["Y", 0.5555, 0.6268, 0.7943], ["O", 0.4548, 0.2118, 0.9038], ["O", 0.8245, 0.1515, 0.6552], ["O", 0.0137, 0.2369, 0.7039], ["O", 0.7185, 0.3049, 0.8674], ["O", 0.1206, 0.3321, 0.6521], ["O", 0.4549, 0.4901, 0.6473], ["O", 0.9783, 0.5964, 0.8972], ["Y", 0.2518, 0.4369, 0.856], ["O", 0.6175, 0.5956, 0.6938], ["O", 0.1957, 0.3134, 0.9577], ["O", 0.6816, 0.0276, 0.7293], ["O", 0.0872, 0.2653, 0.775], ["O", 0.9083, 0.0994, 0.9037], ["Ta", 0.0289, 0.8677, 0.6741], ["O", 0.8415, 0.6602, 0.9616], ["Ta", 0.8965, 0.689, 0.8282], ["Ta", 0.9054, 0.4326, 0.8717], ["Y", 0.2936, 0.6845, 0.7795], ["O", 0.0475, 0.9282, 0.8955], ["O", 0.7152, 0.5321, 0.9164], ["O", 0.8647, 0.3508, 0.9143], ["Ta", 0.2781, 0.2917, 0.782], ["O", 0.2762, 0.264, 0.7363], ["O", 0.3419, 0.1808, 0.6537], ["O", 0.4004, 0.0383, 0.7038], ["Y", 0.7588, 0.4974, 0.6826], ["Y", 0.3493, 0.6867, 0.9173], ["O", 0.5296, 0.8138, 0.7777], ["O", 0.0778, 0.5427, 0.7642], ["O", 0.5347, 0.806, 0.8865], ["Y", 0.0372, 0.3063, 0.9262], ["O", 0.2556, 0.778, 0.7371], ["Ta", 0.5977, 0.9993, 0.765], ["Ta", 0.4333, 0.0634, 0.9311], ["O", 0.3256, 0.8271, 0.8165], ["O", 0.9666, 0.0406, 0.8413], ["Ta", 0.8451, 0.4871, 0.9361], ["O", 0.7977, 0.6763, 0.7954], ["Ta", 0.0496, 0.6395, 0.7325], ["Y", 0.3744, 0.3665, 0.9224], ["Y", 0.3208, 0.0223, 0.8148], ["O", 0.3406, 0.6736, 0.653], ["Y", 0.927, 0.0874, 0.7968], ["Y", 0.1456, 0.4013, 0.7363], ["Ta", 0.9431, 0.3285, 0.677], ["O", 0.6517, 0.6604, 0.7509], ["Y", 0.4897, 0.4566, 0.7305], ["O", 0.8516, 0.588, 0.7285], ["Ta", 0.4389, 0.7997, 0.8449], ["O", 0.8702, 0.6973, 0.6539], ["O", 0.4761, 0.5083, 0.8676], ["O", 0.2476, 0.3028, 0.8218], ["O", 0.7528, 0.8013, 0.9084], ["O", 0.4942, 0.0184, 0.6538], ["O", 0.7844, 0.6856, 0.8585], ["O", 0.0613, 0.5043, 0.707], ["O", 0.5339, 0.5036, 0.9622], ["O", 0.3655, 0.1534, 0.9588], ["O", 0.3601, 0.6158, 0.8232], ["Ta", 0.4808, 0.6276, 0.6754], ["O", 0.8586, 0.1529, 0.9586], ["O", 0.5317, 0.0154, 0.9604], ["O", 0.9271, 0.5386, 0.8363], ["O", 0.7941, 0.3167, 0.6966], ["O", 0.6462, 0.802, 0.6527], ["O", 0.4781, 0.4022, 0.7813], ["O", 0.5054, 0.791, 0.6985], ["O", 0.491, 0.2151, 0.8327], ["O", 0.5488, 0.0022, 0.8481], ["O", 0.2886, 0.8854, 0.9222], ["O", 0.6873, 0.8206, 0.9618], ["O", 0.5772, 0.0687, 0.9064], ["O", 0.5411, 0.3221, 0.7022], ["Ta", 0.4891, 0.178, 0.674], ["Y", 0.1512, 0.8177, 0.8806], ["O", 0.238, 0.4688, 0.9076], ["O", 0.6412, 0.3217, 0.65], ["O", 0.1763, 0.8744, 0.6502], ["O", 0.0224, 0.3628, 0.866], ["O", 0.009, 0.0091, 0.6526], ["Y", 0.7346, 0.9554, 0.6887], ["Ta", 0.6192, 0.6893, 0.8754], ["Ta", 0.6832, 0.6622, 0.9393], ["O", 0.3357, 0.5126, 0.7663], ["O", 0.6089, 0.7687, 0.8383], ["O", 0.339, 0.6849, 0.9621], ["O", 0.8771, 0.9234, 0.7668], ["O", 0.1384, 0.0187, 0.7009], ["Y", 0.7089, 0.9916, 0.9275], ["O", 0.1923, 0.2337, 0.8884], ["O", 0.9538, 0.4731, 0.6516], ["O", 0.8648, 0.8464, 0.7064], ["Y", 0.1933, 0.2305, 0.6826], ["Y", 0.3282, 0.8239, 0.6842], ["Y", 0.2494, 0.0015, 0.7398], ["O", 0.2813, 0.7097, 0.8709], ["O", 0.7101, 0.3572, 0.9612], ["O", 0.2264, 0.0969, 0.7831], ["O", 0.0027, 0.5237, 0.9604]]}, "structure_after_r2scan": {"lattice_angstrom": [[9.567, 5.524, 0.0], [-9.567, 5.524, 0.0], [0.0, 0.0, 45.871]], "sites_fractional": [["Ga", 0.9924, 0.497, 0.6113], ["Ga", 0.1654, 0.8378, 0.6112], ["Ga", 0.9993, 0.0051, 0.611], ["Ga", 0.1591, 0.3381, 0.6128], ["Ga", 0.3294, 0.6669, 0.6124], ["Ga", 0.3375, 0.171, 0.6141], ["Ga", 0.4912, 0.4972, 0.6087], ["Ga", 0.6604, 0.8284, 0.6128], ["Ga", 0.5007, 0.0036, 0.6132], ["Ga", 0.6654, 0.3398, 0.6104], ["Ga", 0.8323, 0.6734, 0.611], ["Ga", 0.8294, 0.1621, 0.6121], ["N", 0.1614, 0.6671, 0.599], ["N", 0.3343, 0.0037, 0.5985], ["N", 0.1696, 0.1724, 0.5993], ["N", 0.3237, 0.5011, 0.5964], ["N", 0.4974, 0.8359, 0.5984], ["N", 0.4962, 0.333, 0.5965], ["N", 0.6627, 0.6655, 0.5973], ["N", 0.8282, 0.9959, 0.598], ["N", 0.6661, 0.1699, 0.5985], ["N", 0.8318, 0.5063, 0.5973], ["N", 0.0001, 0.8385, 0.597], ["N", 0.9918, 0.3306, 0.5969], ["Ga", 0.1662, 0.6665, 0.5558], ["Ga", 0.3342, 0.0013, 0.5558], ["Ga", 0.1683, 0.1684, 0.5561], ["Ga", 0.331, 0.5, 0.5548], ["Ga", 0.4997, 0.8339, 0.5558], ["Ga", 0.4989, 0.3325, 0.5548], ["Ga", 0.6665, 0.6669, 0.555], ["Ga", 0.8324, 0.9992, 0.5554], ["Ga", 0.6667, 0.1667, 0.5557], ["Ga", 0.8333, 0.501, 0.555], ["Ga", 0.0002, 0.834, 0.5549], ["Ga", 0.9991, 0.3327, 0.5551], ["N", 0.0, 0.5, 0.5411], ["N", 0.1667, 0.8333, 0.5411], ["N", 0.0, 0.0, 0.5411], ["N", 0.1667, 0.3333, 0.5411], ["N", 0.3333, 0.6667, 0.5411], ["N", 0.3333, 0.1667, 0.5411], ["N", 0.5, 0.5, 0.5411], ["N", 0.6667, 0.8333, 0.5411], ["N", 0.5, 0.0, 0.5411], ["N", 0.6667, 0.3333, 0.5411], ["N", 0.8333, 0.6667, 0.5411], ["N", 0.8333, 0.1667, 0.5411], ["Ga", 0.0, 0.5, 0.4984], ["Ga", 0.1667, 0.8333, 0.4984], ["Ga", 0.0, 0.0, 0.4984], ["Ga", 0.1667, 0.3333, 0.4984], ["Ga", 0.3333, 0.6667, 0.4984], ["Ga", 0.3333, 0.1667, 0.4984], ["Ga", 0.5, 0.5, 0.4984], ["Ga", 0.6667, 0.8333, 0.4984], ["Ga", 0.5, 0.0, 0.4984], ["Ga", 0.6667, 0.3333, 0.4984], ["Ga", 0.8333, 0.6667, 0.4984], ["Ga", 0.8333, 0.1667, 0.4984], ["N", 0.1667, 0.6667, 0.4845], ["N", 0.3333, 1.0, 0.4845], ["N", 0.1667, 0.1667, 0.4845], ["N", 0.3333, 0.5, 0.4845], ["N", 0.5, 0.8333, 0.4845], ["N", 0.5, 0.3333, 0.4845], ["N", 0.6667, 0.6667, 0.4845], ["N", 0.8333, 1.0, 0.4845], ["N", 0.6667, 0.1667, 0.4845], ["N", 0.8333, 0.5, 0.4845], ["N", 0.0, 0.8333, 0.4845], ["N", 1.0, 0.3333, 0.4845], ["Ga", 0.1667, 0.6667, 0.4418], ["Ga", 0.3333, 1.0, 0.4418], ["Ga", 0.1667, 0.1667, 0.4418], ["Ga", 0.3333, 0.5, 0.4418], ["Ga", 0.5, 0.8333, 0.4418], ["Ga", 0.5, 0.3333, 0.4418], ["Ga", 0.6667, 0.6667, 0.4418], ["Ga", 0.8333, 1.0, 0.4418], ["Ga", 0.6667, 0.1667, 0.4418], ["Ga", 0.8333, 0.5, 0.4418], ["Ga", 0.0, 0.8333, 0.4418], ["Ga", 1.0, 0.3333, 0.4418], ["N", 0.0, 0.5, 0.4278], ["N", 0.1667, 0.8333, 0.4278], ["N", 0.0, 0.0, 0.4278], ["N", 0.1667, 0.3333, 0.4278], ["N", 0.3333, 0.6667, 0.4278], ["N", 0.3333, 0.1667, 0.4278], ["N", 0.5, 0.5, 0.4278], ["N", 0.6667, 0.8333, 0.4278], ["N", 0.5, 0.0, 0.4278], ["N", 0.6667, 0.3333, 0.4278], ["N", 0.8333, 0.6667, 0.4278], ["N", 0.8333, 0.1667, 0.4278], ["Ga", 0.0, 0.5, 0.3852], ["Ga", 0.1667, 0.8333, 0.3852], ["Ga", 0.0, 0.0, 0.3852], ["Ga", 0.1667, 0.3333, 0.3852], ["Ga", 0.3333, 0.6667, 0.3852], ["Ga", 0.3333, 0.1667, 0.3852], ["Ga", 0.5, 0.5, 0.3852], ["Ga", 0.6667, 0.8333, 0.3852], ["Ga", 0.5, 0.0, 0.3852], ["Ga", 0.6667, 0.3333, 0.3852], ["Ga", 0.8333, 0.6667, 0.3852], ["Ga", 0.8333, 0.1667, 0.3852], ["N", 0.1667, 0.6667, 0.3712], ["N", 0.3333, 1.0, 0.3712], ["N", 0.1667, 0.1667, 0.3712], ["N", 0.3333, 0.5, 0.3712], ["N", 0.5, 0.8333, 0.3712], ["N", 0.5, 0.3333, 0.3712], ["N", 0.6667, 0.6667, 0.3712], ["N", 0.8333, 1.0, 0.3712], ["N", 0.6667, 0.1667, 0.3712], ["N", 0.8333, 0.5, 0.3712], ["N", 0.0, 0.8333, 0.3712], ["N", 1.0, 0.3333, 0.3712], ["H", 0.3333, 1.0, 0.349], ["H", 0.1667, 0.1667, 0.349], ["H", 0.3333, 0.5, 0.349], ["H", 0.5, 0.8333, 0.349], ["H", 0.6667, 0.6667, 0.349], ["H", 0.6667, 0.1667, 0.349], ["H", 0.8333, 0.5, 0.349], ["H", 0.0, 0.8333, 0.349], ["H", 1.0, 0.3333, 0.349], ["Ga", 0.0015, 0.4984, 0.9987], ["Ga", 0.1719, 0.8311, 0.0062], ["Ga", 0.0024, 0.002, 0.0064], ["Ga", 0.174, 0.3327, 0.997], ["Ga", 0.3383, 0.666, 0.9988], ["Ga", 0.3394, 0.1648, 0.9976], ["Ga", 0.5024, 0.4974, 0.0006], ["Ga", 0.6676, 0.829, 0.001], ["Ga", 0.507, 0.9986, 0.9994], ["Ga", 0.6696, 0.3322, 0.9997], ["Ga", 0.8329, 0.6612, 0.0003], ["Ga", 0.8358, 0.1664, 0.9982], ["N", 0.1672, 0.6632, 0.0141], ["N", 0.338, 0.9987, 0.0136], ["N", 0.1731, 0.1653, 0.0133], ["N", 0.3354, 0.4978, 0.0137], ["N", 0.504, 0.8332, 0.0144], ["N", 0.5013, 0.3292, 0.0138], ["N", 0.6702, 0.6645, 0.015], ["N", 0.8347, 0.9987, 0.0144], ["N", 0.6709, 0.1668, 0.0139], ["N", 0.8371, 0.4991, 0.0145], ["N", 0.0027, 0.8325, 0.0132], ["N", 0.0059, 0.3329, 0.0124], ["Ga", 0.1665, 0.6638, 0.057], ["Ga", 0.3361, 0.0021, 0.0568], ["Ga", 0.1699, 0.1694, 0.0566], ["Ga", 0.3334, 0.4996, 0.0559], ["Ga", 0.5, 0.8333, 0.0564], ["Ga", 0.5007, 0.3332, 0.0561], ["Ga", 0.6664, 0.666, 0.0569], ["Ga", 0.8315, 0.0003, 0.0572], ["Ga", 0.6676, 0.1672, 0.0561], ["Ga", 0.8337, 0.4991, 0.0565], ["Ga", 0.9988, 0.8317, 0.0577], ["Ga", 0.001, 0.3332, 0.0553], ["N", 0.0, 0.5, 0.0706], ["N", 0.1667, 0.8333, 0.0706], ["N", 0.0, 0.0, 0.0706], ["N", 0.1667, 0.3333, 0.0706], ["N", 0.3333, 0.6667, 0.0706], ["N", 0.3333, 0.1667, 0.0706], ["N", 0.5, 0.5, 0.0706], ["N", 0.6667, 0.8333, 0.0706], ["N", 0.5, 0.0, 0.0706], ["N", 0.6667, 0.3333, 0.0706], ["N", 0.8333, 0.6667, 0.0706], ["N", 0.8333, 0.1667, 0.0706], ["Ga", 0.0, 0.5, 0.1132], ["Ga", 0.1667, 0.8333, 0.1132], ["Ga", 0.0, 0.0, 0.1132], ["Ga", 0.1667, 0.3333, 0.1132], ["Ga", 0.3333, 0.6667, 0.1132], ["Ga", 0.3333, 0.1667, 0.1132], ["Ga", 0.5, 0.5, 0.1132], ["Ga", 0.6667, 0.8333, 0.1132], ["Ga", 0.5, 0.0, 0.1132], ["Ga", 0.6667, 0.3333, 0.1132], ["Ga", 0.8333, 0.6667, 0.1132], ["Ga", 0.8333, 0.1667, 0.1132], ["N", 0.1667, 0.6667, 0.1272], ["N", 0.3333, 1.0, 0.1272], ["N", 0.1667, 0.1667, 0.1272], ["N", 0.3333, 0.5, 0.1272], ["N", 0.5, 0.8333, 0.1272], ["N", 0.5, 0.3333, 0.1272], ["N", 0.6667, 0.6667, 0.1272], ["N", 0.8333, 1.0, 0.1272], ["N", 0.6667, 0.1667, 0.1272], ["N", 0.8333, 0.5, 0.1272], ["N", 0.0, 0.8333, 0.1272], ["N", 1.0, 0.3333, 0.1272], ["Ga", 0.1667, 0.6667, 0.1699], ["Ga", 0.3333, 1.0, 0.1699], ["Ga", 0.1667, 0.1667, 0.1699], ["Ga", 0.3333, 0.5, 0.1699], ["Ga", 0.5, 0.8333, 0.1699], ["Ga", 0.5, 0.3333, 0.1699], ["Ga", 0.6667, 0.6667, 0.1699], ["Ga", 0.8333, 1.0, 0.1699], ["Ga", 0.6667, 0.1667, 0.1699], ["Ga", 0.8333, 0.5, 0.1699], ["Ga", 0.0, 0.8333, 0.1699], ["Ga", 1.0, 0.3333, 0.1699], ["N", 0.0, 0.5, 0.1838], ["N", 0.1667, 0.8333, 0.1838], ["N", 0.0, 0.0, 0.1838], ["N", 0.1667, 0.3333, 0.1838], ["N", 0.3333, 0.6667, 0.1838], ["N", 0.3333, 0.1667, 0.1838], ["N", 0.5, 0.5, 0.1838], ["N", 0.6667, 0.8333, 0.1838], ["N", 0.5, 0.0, 0.1838], ["N", 0.6667, 0.3333, 0.1838], ["N", 0.8333, 0.6667, 0.1838], ["N", 0.8333, 0.1667, 0.1838], ["Ga", 0.0, 0.5, 0.2265], ["Ga", 0.1667, 0.8333, 0.2265], ["Ga", 0.0, 0.0, 0.2265], ["Ga", 0.1667, 0.3333, 0.2265], ["Ga", 0.3333, 0.6667, 0.2265], ["Ga", 0.3333, 0.1667, 0.2265], ["Ga", 0.5, 0.5, 0.2265], ["Ga", 0.6667, 0.8333, 0.2265], ["Ga", 0.5, 0.0, 0.2265], ["Ga", 0.6667, 0.3333, 0.2265], ["Ga", 0.8333, 0.6667, 0.2265], ["Ga", 0.8333, 0.1667, 0.2265], ["N", 0.1667, 0.6667, 0.2404], ["N", 0.3333, 1.0, 0.2404], ["N", 0.1667, 0.1667, 0.2404], ["N", 0.3333, 0.5, 0.2404], ["N", 0.5, 0.8333, 0.2404], ["N", 0.5, 0.3333, 0.2404], ["N", 0.6667, 0.6667, 0.2404], ["N", 0.8333, 1.0, 0.2404], ["N", 0.6667, 0.1667, 0.2404], ["N", 0.8333, 0.5, 0.2404], ["N", 0.0, 0.8333, 0.2404], ["N", 1.0, 0.3333, 0.2404], ["H", 0.3333, 1.0, 0.2627], ["H", 0.1667, 0.1667, 0.2627], ["H", 0.3333, 0.5, 0.2627], ["H", 0.5, 0.8333, 0.2627], ["H", 0.6667, 0.6667, 0.2627], ["H", 0.6667, 0.1667, 0.2627], ["H", 0.8333, 0.5, 0.2627], ["H", 0.0, 0.8333, 0.2627], ["H", 1.0, 0.3333, 0.2627], ["O", 0.3276, 0.4765, 0.7004], ["O", 0.7421, 0.1104, 0.7913], ["Ta", 0.5063, 0.138, 0.8651], ["Ta", 0.8374, 0.7789, 0.7465], ["O", 0.0615, 0.8422, 0.8338], ["Ta", 0.0162, 0.0699, 0.8805], ["O", 0.3087, 0.9862, 0.8649], ["O", 0.007, 0.7003, 0.6934], ["O", 0.033, 0.8066, 0.7522], ["O", 0.4971, 0.5964, 0.9148], ["O", 0.4275, 0.0188, 0.771], ["Y", 0.542, 0.6304, 0.7944], ["O", 0.4399, 0.2022, 0.9028], ["O", 0.8261, 0.1348, 0.6526], ["O", 0.0082, 0.2296, 0.7018], ["O", 0.7045, 0.2863, 0.8631], ["O", 0.1138, 0.3244, 0.6518], ["O", 0.4477, 0.4915, 0.6467], ["O", 0.9646, 0.5878, 0.8982], ["Y", 0.2333, 0.4296, 0.8539], ["O", 0.6119, 0.6017, 0.6937], ["O", 0.1822, 0.3098, 0.9578], ["O", 0.6673, 0.0209, 0.7307], ["O", 0.0754, 0.2552, 0.7674], ["O", 0.9045, 0.1125, 0.9052], ["Ta", 0.0186, 0.863, 0.6736], ["O", 0.8312, 0.6563, 0.9601], ["Ta", 0.8827, 0.6947, 0.8285], ["Ta", 0.8858, 0.4239, 0.8707], ["Y", 0.2838, 0.6881, 0.7757], ["O", 0.033, 0.9281, 0.8967], ["O", 0.7044, 0.5318, 0.9149], ["O", 0.8349, 0.3403, 0.9126], ["Ta", 0.2635, 0.2912, 0.7796], ["O", 0.2836, 0.254, 0.7357], ["O", 0.3622, 0.1849, 0.6553], ["O", 0.4122, 0.0517, 0.7049], ["Y", 0.7632, 0.5248, 0.6832], ["Y", 0.3296, 0.6771, 0.9159], ["O", 0.5194, 0.8175, 0.7788], ["O", 0.0691, 0.5439, 0.7625], ["O", 0.5087, 0.7992, 0.8851], ["Y", 0.0168, 0.3163, 0.9305], ["O", 0.2295, 0.7667, 0.7297], ["Ta", 0.5938, 0.0042, 0.7669], ["Ta", 0.4203, 0.057, 0.9304], ["O", 0.2925, 0.8102, 0.8148], ["O", 0.9472, 0.0341, 0.8433], ["Ta", 0.8289, 0.4833, 0.9349], ["O", 0.79, 0.6801, 0.7948], ["Ta", 0.0208, 0.6338, 0.7324], ["Y", 0.3502, 0.3572, 0.9218], ["Y", 0.2975, 0.01, 0.8154], ["O", 0.3358, 0.6763, 0.6526], ["Y", 0.9331, 0.1054, 0.7984], ["Y", 0.1311, 0.4046, 0.7331], ["Ta", 0.9243, 0.3084, 0.6757], ["O", 0.6393, 0.672, 0.7513], ["Y", 0.4899, 0.4619, 0.7309], ["O", 0.8232, 0.5834, 0.7339], ["Ta", 0.409, 0.7891, 0.8433], ["O", 0.8553, 0.7049, 0.6511], ["O", 0.4607, 0.5105, 0.8636], ["O", 0.1928, 0.291, 0.8178], ["O", 0.7321, 0.8024, 0.9078], ["O", 0.5035, 0.0231, 0.6539], ["O", 0.7672, 0.6918, 0.8581], ["O", 0.9935, 0.4652, 0.7084], ["O", 0.5204, 0.5038, 0.9612], ["O", 0.3516, 0.148, 0.9582], ["O", 0.342, 0.6116, 0.8209], ["Ta", 0.4704, 0.6262, 0.6749], ["O", 0.8442, 0.15, 0.9593], ["O", 0.5225, 0.013, 0.9598], ["O", 0.9065, 0.5416, 0.8376], ["O", 0.7351, 0.2499, 0.6881], ["O", 0.6374, 0.8001, 0.6524], ["O", 0.4622, 0.4067, 0.7825], ["O", 0.498, 0.7906, 0.6982], ["O", 0.4604, 0.2087, 0.8342], ["O", 0.524, 0.9945, 0.8434], ["O", 0.2739, 0.8779, 0.9226], ["O", 0.68, 0.8187, 0.9614], ["O", 0.5608, 0.0582, 0.9052], ["O", 0.5563, 0.3377, 0.7044], ["Ta", 0.531, 0.1961, 0.6775], ["Y", 0.13, 0.8113, 0.882], ["O", 0.2171, 0.4561, 0.9073], ["O", 0.6456, 0.3561, 0.6496], ["O", 0.1677, 0.8609, 0.6518], ["O", 0.0054, 0.3622, 0.8624], ["O", 0.0114, 0.0081, 0.6515], ["Y", 0.7237, 0.9509, 0.6891], ["Ta", 0.5989, 0.6893, 0.8736], ["Ta", 0.6675, 0.6595, 0.9379], ["O", 0.3204, 0.5106, 0.7635], ["O", 0.5876, 0.7706, 0.8373], ["O", 0.3334, 0.6789, 0.9609], ["O", 0.8722, 0.9316, 0.7691], ["O", 0.1387, 0.0057, 0.6999], ["Y", 0.6991, 0.9913, 0.927], ["O", 0.1908, 0.2307, 0.8842], ["O", 0.9464, 0.4534, 0.6501], ["O", 0.8576, 0.8512, 0.7076], ["Y", 0.1985, 0.2258, 0.6808], ["Y", 0.3382, 0.8405, 0.6834], ["Y", 0.2547, 0.0192, 0.7397], ["O", 0.2537, 0.6943, 0.8698], ["O", 0.6928, 0.3535, 0.9603], ["O", 0.2179, 0.0987, 0.7835], ["O", 0.9889, 0.4984, 0.9584]]}, "definitions": "The barrier for holes is the channel's valence edge less the insulator's, and that for electrons is the insulator's conduction edge less the channel's. By our own rule, the glass's valence edge passes over one filled level for every 20 anions, which in oxides usually puts it 0.2 to 0.7 eV under the highest, and with nitrogen can put it further. Its conduction edge passes over up to as many empty levels that are spread over fewer than ten atoms.", "run_times": ["r²SCAN and HSE06 on the channel's crystal (4 atoms): 11 s on 16 vCPUs (Intel Xeon).", "melt, quench and vibrations of the glass with PET-MAD, 6 runs (96 atoms): 1,339 to 1,531 s each on 4 vCPUs (AMD EPYC).", "r²SCAN relaxation of the glass in the DFT code, 6 runs (96 atoms): 94 to 526 s each on 16 vCPUs (AMD EPYC, Intel Xeon).", "levels of the glass in the DFT code, once with HSE06 and twice with dielectric-dependent PBE0, 6 runs (96 atoms): 187 to 313 s each on 16 vCPUs (AMD EPYC, Intel Xeon).", "melt and quench of the insulator on the channel with PET-MAD, 10 runs (279 atoms): 1,312 to 1,697 s each on 16 vCPUs (AMD EPYC).", "r²SCAN relaxation of the stack in the DFT code, 10 runs (369 atoms): 405 to 625 s each on 16 vCPUs (AMD EPYC)."]}